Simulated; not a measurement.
{"formula": "Cs2Pu(PO4)2", "space_group": "P-3m1", "property": "magnetic ground state among collinear orders", "method": {"name": "r²SCAN", "program": "dft", "known_error": "On compounds of Ce, Yb and the actinides in our tests, it told rightly whether a magnet has a net moment or is an antiferromagnet in 29 of 41, and gave moments to 30 of 43 that have no magnetic order."}, "notes": ["The moments are spins alone, and a site's is that within a sphere whose radius is about 0.4 of its atom's shortest bond.", "The values with spin–orbit coupling rest on a further run, with no atom moved and the spins started along c. All the others leave it out. A small change in an actinide's spin doesn't show that the coupling matters little.", "A partly filled 5f shell has several states in r²SCAN, and a calculation can end in one that is up to 0.1 eV per atom above the lowest, with another gap and another ranking of the magnetic orders.", "The moments on plutonium are the spins alone, without the orbital moment, which opposes the spin and is usually as large or larger. The real moments on plutonium, and their order, may be quite different, or they may vanish.", "r²SCAN puts the filled 5f levels of plutonium too high and the empty ones too low, so the real gap may be much wider than r²SCAN's, as it was by 1.5 to 2 eV in our tests of three dioxides.", "With spin–orbit coupling a gap in r²SCAN is usually too narrow, so it needn't be nearer the real one than the gap without.", "The nearest spins form triangles, whose three spins can't all be opposed. So a non-collinear order, which this search leaves out, may be lower."], "caution": "Some of these results are doubtful; see the notes after them.", "structure": {"cell": {"a": 5.714, "c": 9.344}, "sites": [["Cs", "2d", "1/3", "2/3", 0.3318], ["Pu", "1a", 0, 0, 0], ["P", "2d", "1/3", "2/3", 0.8089], ["O", "2d", "1/3", "2/3", 0.6475], ["O", "6i", 0.1863, 0.8137, 0.8662]], "relaxed_in": "r²SCAN", "starting_structure": "a guess, made by putting other elements into another crystal's structure, and relaxing or resizing it with learned potentials"}, "values": {"magnetic_order": "antiferromagnetic", "kind_of_order_is_decided_in_this_method": true, "net_moment_μB_per_formula_unit": 0.0, "site_moments_μB": {"Pu": [3.57, -3.57]}, "with_spin_orbit": {"sizes_of_spin_moments_μB": {"Pu": 3.4}}, "without_it_on_the_same_k_points": {"sizes_of_spin_moments_μB": {"Pu": 3.57}}, "list_of_orders": [{"order": "the ground state's order (spins opposed in 2/3 of the Pu–Pu pairs at 5.71 Å and all at 9.34 Å)", "energy_meV_per_magnetic_atom": -2.6}, {"order": "spins opposed in 2/3 of the Pu–Pu pairs at 5.71 Å and none at 9.34 Å", "energy_meV_per_magnetic_atom": -2.6}, {"order": "spins opposed in none of the Pu–Pu pairs at 5.71 Å and all at 9.34 Å", "energy_meV_per_magnetic_atom": -0.1}, {"order": "parallel spins", "energy_meV_per_magnetic_atom": 0}]}, "ground_state": {"method": "r²SCAN", "program": "dft", "energy_above_hull_meV_per_atom": 0}, "notes_on_the_results": {"notes": ["By their coarse meshes of k-points, the list's energies can be several meV off.", "The crystal's relaxation began in space group P-3 with 13 atoms in the primitive cell, and ended within 0.03 Å of the higher symmetry of space group P-3m1.", "Spins are opposed in 2/3 of the Pu–Pu pairs at 5.71 Å. The spins form alternating (011) layers, 4.4 Å apart.", "This is the lowest state found from four collinear starts. The list's distances and energies, per Pu, are from rougher runs with fewer k-points, on the structure relaxed from parallel spins. With the two compared states relaxed and with the full k-points, this state lies 2.7 meV per Pu below parallel spins.", "In its magnetic order, a distortion shifts atoms by up to 0.01 Å, which is averaged out in the structure that is given."]}}